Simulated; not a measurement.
{"formula": "GaSe2", "space_group": "P1", "property": "orbital make-up of the electronic states", "method": {"name": "r²SCAN+rVV10, with Löwdin's projections of the states", "program": "our DFT code", "known_error": "In our tests on 61 crystals, our DFT code and VASP agreed within 0.05 eV on a centre and 1 point on a share nine times in ten, but another choice of orbitals often changes a share by 10 to 60% of itself, and typically moves a centre by 0.1 eV, or by 0.3 for an early metal's d and 0.7 for a metal's p."}, "notes": ["Our DFT code projects the states on free atoms' orbitals, made orthogonal by Löwdin's method, and our own script averages over energy, so counts and shares are approximate.", "A shell's centre is the mean energy of the middle 80% of its filled states, over all its element's atoms, and its marks are the means around their 10% and 90% points. Its count includes its share of the bonds, so a formally empty shell has one too.", "Energies are from the valence-band top, and states are counted down to −17 eV. A shell may have gaps between its marks, so its centre is a mean and needn't be a level. Weight in a distant band can pull a mark far out, and the centre too.", "The shares of the highest filled and the lowest empty state are means over any states that are degenerate with them. Those within 0.3 eV can differ, since a flatter band nearby can outweigh that state.", "The rest of the states lies in shells that aren't named, such as most elements' outer s, or in no orbital, as between the atoms.", "These states are calculated without spin–orbit coupling, which would split Se 4p.", "The remaining notes are on the crystal's structure and ground state.", "The gap in r²SCAN+rVV10 is typically 20 to 30% too narrow, by our tests."], "structure": {"cell": {"a": 3.733, "b": 5.963, "c": 7.395, "alpha": 74.61, "beta": 85.12, "gamma": 73.46}, "sites": [["Ga", "1a", 0, 0, 0], ["Ga", "1a", 0.4042, 0.018, 0.3603], ["Se", "1a", 0.03, 0.7507, 0.335], ["Se", "1a", 0.2912, 0.2963, 0.054], ["Se", "1a", 0.3507, 0.1966, 0.6148], ["Se", "1a", 0.6562, 0.8239, 0.8303]], "relaxed_in": "r²SCAN+rVV10", "starting_structure": "a calculated one from the Alexandria database"}, "values": {"filled_shells": {"Ga 4s": {"electrons_per_atom": 1.1, "centre_eV": -6.92, "lower_mark_eV": -13.6, "upper_mark_eV": -3.8}, "Ga 4p": {"electrons_per_atom": 1.7, "centre_eV": null, "lower_mark_eV": null, "upper_mark_eV": -1.7}, "Se 4p": {"electrons_per_atom": 4.3, "centre_eV": -2.74, "lower_mark_eV": -5.9, "upper_mark_eV": -0.7}}, "shares_within_0.3_eV_of_the_valence_band_top_percent": {"Se 4p": 92, "Ga 4p": 4, "Ga 4s": 1, "the rest": 2}, "shares_within_0.3_eV_of_the_conduction_band_bottom_percent": {"Se 4p": 53, "Ga 4s": 33, "Ga 4p": 6, "the rest": 9}, "shares_of_the_highest_filled_state_percent": {"Se 4p": 92, "Ga 4p": 3, "Ga 4s": 3, "the rest": 2}, "shares_of_the_lowest_empty_state_percent": {"Se 4p": 59, "Ga 4s": 33, "Ga 4p": 1, "the rest": 7}}, "ground_state": {"method": "r²SCAN+rVV10", "program": "our DFT code", "energy_above_hull_meV_per_atom": 118, "magnetic_order": "none"}, "notes_on_the_results": {"notes": ["Part of Ga 4p lies far down, among the s bands, which pull its lower mark down to −13.9 eV, and can pull its centre too, which comes out at −5.95 eV, so neither is given as a value."]}, "run_times": {"this_property": ["Our DFT code, r²SCAN+rVV10 single point with density of states (6 atoms, 140 k-points, 1,280-point k-mesh for the density of states): 49 s on 16 vCPUs (AMD EPYC)."]}}